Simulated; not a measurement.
{"formula": "YbAgF4", "space_group": "I4/mcm", "property": "altermagnetism and spin splitting", "method": {"name": "r²SCAN", "program": "dft", "known_error": "Its classing of a given order agreed with a second analysis for all 137 antiferromagnets in our tests, so it is as sure as the calculated order and structure."}, "notes": ["These values belong to the calculated collinear order, which may well not be the real one, and another order would have others.", "In the calculated order, spins are opposed in all of the Yb–Yb pairs at 3.74 Å and in none at 5.29 Å. The real crystal's pattern can be another.", "The values leave out spin–orbit coupling.", "The remaining notes are on the crystal's structure and ground state.", "r²SCAN binds trivalent Yb too weakly, by about 0.6 eV for each Yb atom beyond its usual error, and divalent YbCl₂ by 0.4, in our tests against measurement. It also puts Yb's filled 4f levels too high, which narrows the gap of a compound of divalent Yb or closes it.", "Beside the open 4f shell of trivalent Ce, Eu or Yb, the gap in r²SCAN usually opens at the 4f levels, and was 4 to 8 times too narrow in our tests on five oxides.", "r²SCAN can choose the wrong magnetic order, or give one to a crystal that really has none."], "caution": "The crystal's structure or ground state is in some doubt; see the notes after the results.", "values": {"is_altermagnet": false, "largest_spin_moment_within_a_sphere_μB": 0.92}, "structure": {"cell": {"a": 5.292, "c": 11.94}, "sites": [["Ag", "4d", 0, 0.5, 0], ["Yb", "4a", 0, 0, 0.25], ["F", "16l", 0.2094, 0.7094, 0.1479]], "relaxed_in": "r²SCAN", "starting_structure": "a guess, made by putting other elements into another crystal's structure, and relaxing or resizing it with learned potentials"}, "ground_state": {"method": "r²SCAN", "program": "dft", "energy_above_hull_meV_per_atom": 0, "magnetic_order": "antiferromagnetic", "kind_of_order_is_decided_in_this_method": false}, "notes_on_the_results": {"notes": ["It isn't an altermagnet, since an inversion takes one spin's atoms to the other's, which makes the two spins' bands the same at every k-point. None of the orders that were searched is one.", "The remaining notes are on the crystal's structure and ground state.", "The magnetic order is undecided, since the lowest states are too close to rank with confidence.", "The gap depends on the order: in r²SCAN and on the same k-points, another state, with a net moment of 1.0 μB per formula unit, has a gap that is 0.07 eV narrower."]}}